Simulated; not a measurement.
{"material": "amorphous Zr₄₂Al₃₀Hf₂₈ oxynitride with 10% N", "nominal_atomic_percent": {"Al": 10.86, "Hf": 10.14, "N": 6.38, "O": 57.41, "Zr": 15.21}, "how_its_cells_were_made": "The learned potential PET-MAD-S 1.6 cooled 6 melts of about 99 atoms (starting temperature 3900 to 4500 K) at 87 to 99 K/ps, with its pressure corrected to DFT's, to 45% of their starting temperature, and then to 300 K in a few ps. VASP, in r²SCAN+rVV10 without spin, then relaxed each glass's atoms and volume at 0 K. Springs kept the hot anions from pairing. So fast a quench leaves more disorder than a real glass has, and the composition may really crystallise or unmix.", "cell": "Number 4 of 6. One cell's values scatter about the glass's.", "atoms_in_the_cell": {"Al": 10, "Hf": 10, "N": 6, "O": 56, "Zr": 15}, "structure": {"method": "A learned potential's quench, last relaxed in r²SCAN+rVV10 by our DFT code.", "cubic_cell_side_angstrom": 10.455, "positions_angstrom": {"Al": [[0.31, 1.89, 5.04], [5.24, 6.54, 6.68], [2.11, 7.43, 2.35], [8.49, 10.06, 5.81], [4.42, 9.25, 7.99], [9.29, 5.56, 7.25], [4.46, 9.97, 1.58], [7.18, 3.13, 7.33], [7.61, 6.91, 1.63], [2.69, 1.51, 0.69]], "Hf": [[0.13, 1.76, 1.89], [2.59, 8.44, 5.43], [1.8, 9.24, 10.33], [7.42, 10.07, 1.5], [7.51, 8.22, 9.03], [2.0, 0.94, 7.9], [9.16, 0.83, 8.99], [7.39, 1.92, 4.24], [5.44, 2.33, 1.84], [3.04, 4.32, 0.86]], "N": [[5.67, 0.51, 0.58], [9.55, 3.2, 3.02], [0.58, 5.06, 7.82], [1.52, 2.94, 0.79], [0.55, 10.2, 8.89], [3.4, 8.48, 1.3]], "O": [[5.74, 9.46, 2.68], [4.11, 2.69, 0.17], [3.27, 5.99, 2.17], [1.3, 1.46, 3.63], [1.83, 1.78, 6.04], [10.35, 2.16, 8.04], [8.0, 4.53, 8.04], [5.59, 3.32, 8.17], [2.3, 2.98, 8.37], [6.68, 7.29, 5.52], [9.18, 1.16, 5.28], [4.36, 5.58, 10.2], [6.85, 5.52, 0.73], [9.39, 0.12, 2.44], [3.06, 0.44, 9.79], [8.64, 7.22, 0.1], [9.56, 4.66, 0.17], [9.39, 2.08, 0.18], [6.43, 8.13, 0.51], [8.24, 8.34, 2.53], [0.75, 7.65, 9.33], [7.33, 3.36, 5.62], [3.53, 3.36, 5.2], [8.29, 9.85, 10.18], [9.68, 8.9, 5.21], [1.7, 5.41, 10.19], [6.98, 10.31, 4.99], [4.08, 0.53, 7.6], [1.37, 0.31, 1.15], [6.62, 3.12, 0.21], [9.01, 5.62, 5.41], [8.57, 5.7, 2.69], [5.39, 1.73, 3.91], [1.59, 9.84, 6.53], [3.65, 1.02, 2.17], [6.0, 9.57, 8.63], [8.96, 7.23, 7.83], [1.48, 7.34, 6.73], [3.81, 10.01, 4.74], [5.4, 5.24, 5.38], [6.16, 6.66, 8.28], [3.18, 8.34, 8.88], [7.39, 1.59, 8.19], [1.51, 8.31, 3.77], [3.62, 5.64, 7.18], [3.92, 3.65, 2.6], [0.75, 6.05, 2.35], [0.68, 8.26, 1.38], [0.24, 3.58, 5.44], [1.88, 5.32, 4.7], [7.41, 1.58, 2.21], [3.94, 7.31, 4.32], [6.72, 3.82, 3.06], [4.5, 8.23, 6.56], [8.66, 9.75, 7.54], [6.11, 6.73, 2.9]], "Zr": [[0.09, 8.67, 7.51], [5.59, 8.67, 4.52], [6.17, 4.84, 9.39], [10.03, 8.91, 3.2], [5.43, 1.31, 9.14], [0.44, 3.57, 9.41], [3.77, 5.12, 4.12], [3.38, 1.5, 4.31], [4.88, 7.0, 1.2], [2.27, 6.41, 8.42], [1.96, 3.9, 6.5], [10.34, 4.93, 3.89], [8.16, 3.81, 1.47], [10.43, 6.48, 0.43], [7.17, 5.46, 4.43]]}}, "density": {"method": "The volume that VASP's r²SCAN+rVV10 gave after the learned potential's quench.", "known_error": "It was 4% from the measured density (root mean square) in 45 oxide glasses and dense films.", "g_per_cm3": 6.4}, "thermal_conductivity": {"method": "Calculated by the harmonic theory of Allen and Feldman, in r²SCAN+rVV10 without spin, by our plane-wave PAW DFT code. That relaxed the cell's atoms again at its volume, to 0.003 eV/Å, and found its force constants by perturbation theory, at 500 eV and Γ. They were interpolated to 4×4×4 wavevectors, with the long-ranged forces of the Born charges. A mode's diffusivity sums its couplings to the others by the heat flux, and we gave that sum's delta function a Gaussian's standard deviation of 1.3 meV, which is four spacings of the lower half of the modes. The modes have Bose–Einstein statistics, and the structure is frozen at every temperature. Anharmonicity, the long free paths of sound waves, any electrons' heat and a film's interfaces are left out.", "known_error": "It usually reads low, and it failed its check on films. For about 55 bulk oxide glasses at room temperature, it gave a median 0.8 of the measured value, and 0.65 to 1.1 for eight in ten. About a quarter of those were measured as diffusivities, which we multiplied by our own heat capacities. For 19 oxide and nitride films the median was 0.8 too, but that range was 0.5 to 1.6, and it predicted the changes between one laboratory's films no better than assuming none. In–Zn and In–Ga–Zn oxides read 0.45 to 0.75, and no oxide of Hf or Zr could be checked. Other temperatures are nearly unchecked, and the cold values can be much lower still, as Si₃N₄'s was at 100 K.", "at_300_k_w_per_m_k": 0.941, "along_x_y_and_z_at_300_k_w_per_m_k": [0.955, 0.994, 0.875], "by_temperature_w_per_m_k": {"100 K": 0.42, "150 K": 0.609, "200 K": 0.755, "250 K": 0.863, "300 K": 0.941, "400 K": 1.04, "500 K": 1.1, "600 K": 1.13}}, "dielectric_response": {"method": "Perturbation theory in r²SCAN+rVV10 by our DFT code, on a shifted 2×2×2 mesh, with the ions' part from the harmonic modes at Γ. One soft mode can dominate that part in a cell.", "known_error": "These weren't themselves checked against measurements. In 356 oxide cells both constants were a median 2% above those of a method in VASP, whose static constant erred by about 25% against measured oxides. That one was 1.6 to 1.8 times too high for five of nine films with much La or Zr, and only 0.4 to 0.6 of the four highest measured constants, those of Nb₂O₅, SrTa₂O₆, LaLuO₃ and a bismuth borate.", "electronic_dielectric_constant": 4.51, "static_dielectric_constant": 21.8, "mean_born_charges_e": {"Al": 2.95, "Hf": 4.97, "N": -2.98, "O": -2.43, "Zr": 4.99}}, "run_times": ["r²SCAN+rVV10 relaxation, perturbation theory with a field and Allen–Feldman sums in our DFT code (97 atoms): 502 s on 16 vCPUs (AMD EPYC)."]}